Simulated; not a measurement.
{"formula": "ScRh6P4", "space_group": "P-6", "property": "dilute substitutional solute", "of": {"solute": "Pd"}, "method": {"name": "r²SCAN supercell, relaxed in a fixed cell and corrected for its strain", "program": "dft", "known_error": "In pure non-magnetic metals, plain r²SCAN missed 22 measured heats of solution by 0.13 eV on average and up to 0.5, 32 changes of volume by 0.6 Å³ and up to 3.8, with transition metals' the worst, and 18 bindings with a vacancy by 0.07 eV and up to 0.2, and all three heats at saturation were 0.3 to 0.7 eV too high; no compound was checked."}, "notes": ["One atom of Pd took the place of one of Rh or Sc or P in a supercell of 66 atoms that repeats every 10.1 Å, and the atoms were relaxed in the fixed cell. Each of five unlike sites was calculated.", "An element's sites are numbered in the order in which the structure lists them."], "caution": "The crystal's structure or ground state is in some doubt; see the notes after the results.", "structure": {"cell": {"a": 6.949, "c": 3.683}, "sites": [["Sc", "1a", 0, 0, 0], ["Rh", "3j", 0.4947, 0.066, 0], ["Rh", "3k", 0.1738, 0.7842, 0.5], ["P", "1c", "1/3", "2/3", 0], ["P", "3k", 0.3649, 0.1703, 0.5]], "relaxed_in": "r²SCAN", "starting_structure": "a calculated one from the Materials Project"}, "values": {"replaces": "Rh", "site": ["Rh", "3j", 0.4947, 0.066, 0], "heat_of_solution_from_its_element_eV": -0.41, "chemical_potential_of_the_replaced_atom_for_that_heat_from_its_element_eV": -0.95, "heat_of_solution_at_saturation_eV": 0.21, "change_of_volume_Å3_per_solute_atom": 1.5}, "ground_state": {"method": "r²SCAN", "program": "dft", "energy_above_hull_meV_per_atom": 46, "magnetic_order": "none"}, "notes_on_the_results": {"notes": ["Its heat of solution on Rh1 is −0.41 eV, counted from fcc Pd (space group Fm-3m, ferromagnetic in r²SCAN, unlike the real metal; the moments lower that metal by about 10 meV per Pd atom), so dissolving it gives off heat. By these energies the host lies above a mixture of other phases, and so can't grow in equilibrium. The conditions that those would set stand in for its growth, and of them the one that favours the solute most is taken, with a chemical potential, counted from the element at 0 K, of −0.95 eV for Rh, in equilibrium with solid Rh₂P from the Materials Project and solid RhP₂ from the Materials Project. The heat would be −0.37 eV on Rh2, 0.13 eV on Sc, 1.81 eV on P2 and 3.05 eV on P1, in the growth that favours each. So those differences needn't be site preferences. The Pd prefers the site of Rh1 to that of Sc by 0.54 eV where the host is grown poorest in Rh or Sc, and the site of Rh1 to that of Sc by 0.68 eV where it is poorest in P. At saturation the heat on Rh1 is 0.21 eV, with chemical potentials, counted from the elements at 0 K, of −0.62 eV for Pd and −0.95 eV for Rh, in equilibrium with solid Rh₂P from the Materials Project, solid ScP from the Materials Project, solid RhP₂ from the Materials Project and solid ScPdP (structure by analogy). That heat depends on how stable solid ScPdP really is, for which only a predicted structure was used. The higher the heat at saturation, the less dissolves. The host lies 46 meV per atom above its competing phases of other formulas, and is taken as level with them for the chemical potentials, which is a convention: setting them by the host and some of those phases could move a heat by many times that much.", "With the Pd on Rh1, relaxing moves the nearest atoms: 5 P by 0.05 Å outwards on average. The Pd ends 0.02 Å off the site, and as nearest neighbours has 5 P at 2.39 to 2.77 Å and 6 Rh at 2.79 to 2.83 Å. By the cell's stress and the host's bulk modulus, each atom of Pd would swell the crystal by 1.5 Å³, or 11% of a mean atom's volume. The Pd has next to no moment.", "On Rh2 the Pd would change the volume by +1.8 Å³, and has 4 P at 2.25 to 2.58 Å. On Sc it would change the volume by −3.4 Å³, and has 6 P at 2.77 to 2.81 Å and 9 Rh at 2.99 to 3.31 Å. On P2 it would change the volume by +3.6 Å³, and has 6 Rh at 2.54 to 2.67 Å, 2 P at 2.63 Å and 2 Sc at 2.94 to 2.98 Å. On P1 it would change the volume by +8.9 Å³, ends 0.64 Å off the site, and has 8 Rh at 2.49 to 2.76 Å.", "No site between the atoms was calculated. Each cell was relaxed again after the Pd had been pushed 0.3 Å off its place, so that no symmetry could hold it. That lowered the cell's energy by 0.19 eV for the lone Pd on P1, and the results above are for that form. A lower form may still have been missed. Zero-point motion and the entropy of vibrations are left out.", "The remaining notes are on the crystal's structure and ground state.", "Learned potentials relaxed some other structures of this formula and put them higher, and DFT didn't calculate them, so one may still be lower."]}, "run_times": {"this_property": ["Choice of a supercell: 2 s on 16 vCPUs (AMD EPYC).", "r²SCAN single point, 15 runs: from 22 s (11 atoms, 972 k-points) to 9.6 min (66 atoms, 162 k-points) on 16 vCPUs, summing to 47 min.", "r²SCAN relaxation in a fixed cell, 16 runs (66 atoms, 3×3×3 k-mesh): from 47 s (4 steps) to 5.7 min (8 steps) on 16 vCPUs, summing to 44 min.", "Together these used 24 vCPU-hours.", "Its runs, timed or not, include those on the perfect crystal, but not any shared ones behind its elements' energies and its competing phases."]}}